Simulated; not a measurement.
{"formula": "Li2MnCl4", "space_group": "Imma", "property": "refractive index and optical absorption", "method": {"name": "r²SCAN+U by independent particles, moved to HSE06's gap, without excitons, local fields, phonons or spin–orbit coupling", "program": "dft", "known_error": "We have no test on magnets, and in our tests on 54 other crystals with direct gaps over 1.2 eV, it missed the refractive index measured below the gap by 3% on average."}, "notes": ["In a magnet one shift for all transitions is crude, and those within an ion's own shell, which colour many such crystals, are missing.", "The onsets share the error of HSE06's gap. We have no test on such salts of divalent manganese, and in our tests on ten ionic halides without moments, to which it gave 4 to 6 eV, HSE06 was 1.1 to 2.6 eV narrower than the measured band gap.", "The remaining notes are on the crystal's structure and ground state.", "In our tests on five chlorides and bromides, the gap in r²SCAN with a U was up to 1.5 eV too narrow.", "r²SCAN+U can choose the wrong magnetic order, or give one to a crystal that really has none."], "values": {"refractive_index_at_long_wavelengths": 1.71, "electronic_permittivity": 2.94, "refractive_index_at_589_nm": 1.74, "refractive_index_at_589_nm_by_polarisation": {"along a": 1.73, "along b": 1.74, "along c": 1.74}, "birefringence_at_long_wavelengths": 0.015, "birefringence_at_589_nm": 0.016, "abbe_number": 46, "onset_of_direct_absorption_at_1_per_μm_eV": 5.97, "onset_above_band_gap_eV": 0.85, "onset_of_direct_absorption_at_10_per_μm_eV": 6.81, "direct_absorption_at_589_nm_per_μm": 0, "efficiency_of_an_ideal_solar_cell_0.5_μm_thick_by_direct_absorption_percent": 0.0}, "structure": {"cell": {"a": 7.358, "b": 7.492, "c": 10.462}, "sites": [["Li", "4c", 0.25, 0.25, 0.25], ["Li", "4e", 0, 0.25, 0.6398], ["Mn", "4a", 0, 0, 0], ["Cl", "8h", 0, 0.0152, 0.2391], ["Cl", "8i", 0.2399, 0.25, 0.002]], "relaxed_in": "r²SCAN+U (U = 1.7 eV on Mn)", "starting_structure": "a calculated one from the Materials Project"}, "ground_state": {"method": "r²SCAN+U", "program": "dft", "energy_above_hull_meV_per_atom": 0, "magnetic_order": "antiferromagnetic"}, "notes_on_the_results": {"notes": ["Every transition is moved up by 0.80 eV, which makes the least direct gap 5.19 eV, as in HSE06. The band gap in HSE06 is 5.12 eV, and without phonons nothing is absorbed between the two.", "The transition across r²SCAN+U's least direct gap is forbidden or nearly so: its Kane energy 2|p|²/m is under 0.01 eV. The first transition at that point whose mean Kane energy is 1 eV or more lies 1.63 eV higher.", "Direct absorption that is under 1 per μm, but can still matter in a thick piece, begins at the least direct gap of 5.19 eV.", "Some polarisation reaches 1 per μm at 5.94 eV, and at 6.15 eV all of them do, a spread of 0.21 eV. By axis, it is first reached at 6.15 eV along a, 6.13 eV along b and 5.94 eV along c.", "Up to 12 eV, the mean ε₂, smoothed by 0.1 eV, has a peak of 4.2 at 10.1 eV."]}, "run_times": {"this_property": ["HSE06 single point with band energies (28 atoms, 8 k-points, bands at 6 k-points, spin-polarised): 41 s on 16 vCPUs (AMD EPYC).", "r²SCAN+U single point with independent-particle optics (28 atoms, 64 k-points, 228 bands, k·p interpolation between the k-points, spin-polarised): 95 s on 16 vCPUs (AMD EPYC).", "r²SCAN+U single point with independent-particle optics (28 atoms, 64 k-points, 1 k-point for the optics, 78 empty bands, spin-polarised): 29 s on 16 vCPUs (AMD EPYC).", "Together these used 44 vCPU-minutes."]}}